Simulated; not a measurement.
{"formula": "RhIr2Pt2", "space_group": "C2/m", "property": "electric field gradients and quadrupole couplings", "method": {"name": "r²SCAN", "program": "dft", "known_error": "These runs use's own PAW data, which differ from the ground state's."}, "notes": ["The gradients are for atoms at rest. Vzz is the tensor's principal value of largest size. A coupling is the size of eQVzz/h, for the isotope's tabulated quadrupole moment Q (Stone, IAEA, INDC(NDS)-0833, 2021).", "Spin–orbit coupling is left out, which can move the gradients at and beside Ir and Pt. In our tests it moved some heavy elements' by next to nothing, and Bi's in Bi₂Se₃ by over half.", "We haven't compared a gradient at Pt with measurement, so the known error doesn't cover it."], "caution": "Some of these results are doubtful; see the notes after them.", "structure": {"cell": {"a": 8.655, "b": 3.869, "c": 6.124, "beta": 134.96}, "sites": [["Rh", "2a", 0, 0, 0], ["Ir", "4i", 0.1992, 0, 0.5943], ["Pt", "4i", 0.4014, 0, 0.2004]], "relaxed_in": "r²SCAN", "starting_structure": "a calculated one from the Alexandria database"}, "values": {"sites": {"Rh": {"Vzz_1e21_V_per_m2": 2.9, "asymmetry": 0.56}, "Ir": {"Vzz_1e21_V_per_m2": -1.24, "asymmetry": 0.9, "Vzz_axis": "along its bonds to Pt and Rh", "isotope": "191Ir", "quadrupole_coupling_size_MHz": 24.4, "highest_NQR_line_MHz": 13.7}, "Pt": {"Vzz_1e21_V_per_m2": 0.39, "asymmetry": 0.04}}}, "ground_state": {"method": "r²SCAN", "program": "dft", "energy_above_hull_meV_per_atom": 53, "magnetic_order": "none"}, "notes_on_the_results": {"notes": ["By Löwdin's projections in the DFT code, Ir's d orbitals hold 7.86 electrons, and dxy + dx²−y² − (dxz + dyz)/2 − dz² is −0.03, with z along the axis of Vzz. These counts move charge from anions to cations, so they compare only between sites with like neighbours, and to about 0.03 electron. A positive imbalance makes Vzz more positive, but uneven p orbitals, which aren't counted, often outweigh it.", "The gradient at Pt is what is left of large parts that cancel.", "The gradient at Ir is less sure than the known error says.", "At Rh and Pt, a coarser mesh of k-points may change the gradient by up to a quarter, or by 0.04 × 10²¹ V/m² where it is small.", "Where the asymmetry is near 1, Vzz's sign and axis say little."]}, "run_times": {"this_property": ["r²SCAN single point with electric field gradients (5 atoms, 5,625 k-points): 34 s on 16 vCPUs (Intel Xeon).", "r²SCAN single point with electric field gradients on a coarser k-mesh as a check (5 atoms, 2,592 k-points): 74 s on 4 vCPUs (Intel Xeon).", "r²SCAN single point (5 atoms, 1,215 k-points): 27 s on 4 vCPUs (AMD EPYC).", "Together these used 16 vCPU-minutes."]}}